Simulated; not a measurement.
{"formula": "Pt2B", "space_group": "P6_3/mmc", "property": "surface energy and work function", "of": {"face": "(1 0 -1 1)", "termination": "B, with Pt at 0.49 Å beneath it as cut"}, "method": {"name": "r²SCAN on a slab", "program": "dft", "known_error": "In our r²SCAN tests, work functions were 0.2 eV too low on average and up to 0.7 (37 faces of 16 crystals), and five elements' mean surface energies within 21% of measurement; compounds' are untested."}, "notes": ["The surface stress is rough: in our test on one face of a metal, it went from 0.8 to 1.9 N/m with the mesh and the thickness.", "The cut breaks 35.3 Pt–Pt (2.93 to 2.94 Å) and 12.8 Pt–B (2.18 Å) bonds per nm², for the two new faces together.", "The slab is bare and stoichiometric. A learned potential (PET-OMat) chose its cut and starting positions, from which r²SCAN relaxed it, with its middle held. A reconstruction may have been missed, and no other thickness was tried.", "The values leave out spin–orbit coupling.", "The remaining notes are on the crystal's structure and ground state.", "A real form can lie above another if it is made at high pressure or temperature. DFT can also misrank two forms, as r²SCAN puts rutile above anatase, and hcp Co above bcc."], "caution": "Some of these results are doubtful; see the notes after them.", "values": {"surface_energy_J_per_m2": 1.26, "work_function_eV": 5.28, "tensile_surface_stress_averaged_over_directions_N_per_m": 2.6, "outer_atoms_move_out_from_slab_middle_A": {"B": -0.26}}, "structure": {"cell": {"a": 2.926, "c": 10.345}, "sites": [["Pt", "4f", "1/3", "2/3", 0.6162], ["B", "2c", "1/3", "2/3", 0.25]], "relaxed_in": "r²SCAN", "starting_structure": "a calculated one from the Materials Project", "slab": {"atoms": 60, "thickness_A": 12.3, "surface_cell": {"a": 5.85, "b": 10.75, "gamma": 82.2}}}, "ground_state": {"method": "r²SCAN", "program": "dft", "energy_above_hull_meV_per_atom": 91, "magnetic_order": "none"}, "notes_on_the_results": {"notes": ["Relaxing doubles the face's cell.", "It moves B atoms by up to 1.2 Å, so the values are of a face that has rearranged, and may no longer end as it was cut.", "The remaining notes are on the crystal's structure and ground state.", "The crystal lies 91 meV per atom above another structure of this formula, one built by analogy with a form of Pd₂B, in space group Pnnm."]}, "run_times": {"this_property": ["The learned potential PET-OMat, first guess at the structure, which DFT may not use (6 atoms): 11 s on 4 vCPUs (AMD EPYC).", "The learned potential PET-OMat, screening and relaxations of candidate slabs, 3 runs (at most 112 atoms): from 17 s (1 face) to 3.4 min (13 faces) on 16 vCPUs, summing to 4.2 min.", "r²SCAN relaxation in a fixed cell, 3 runs (cell with vacuum): from 23 s (12 atoms, 169 k-points, 4 steps) to 10 min (60 atoms, 28 k-points, 5 steps) on 16 vCPUs, summing to 17 min.", "r²SCAN single point, 3 runs: from 36 s (30 atoms, 114 k-points, cell with vacuum) to 6.6 min (60 atoms, 60 k-points, cell with vacuum) on 16 vCPUs (AMD EPYC), summing to 8.0 min.", "r²SCAN single point, 3 runs: from 6 s (6 atoms, 2,527 k-points) to 41 s (6 atoms, 2,964 k-points) on 4 vCPUs (AMD EPYC), summing to 56 s.", "Together these used 7.9 vCPU-hours.", "These runs were for 3 cuts of its faces together."]}}